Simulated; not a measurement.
{"material": "amorphous SiO₂/largely crystalline HfO₂ with an oxide layer of 50% Al and 50% Ge", "family": "dipole layers between amorphous silica and largely crystalline hafnia", "design": {"dopant": "Ge", "codopant": "Al", "share": 50}, "added_cations_1e14_per_cm2": {"Al": 3.63, "Ge": 3.63}, "method": "Learned potentials made this structure. NEP89 quenched the two films, and PET-MAD relaxed them, and then, with every mass set to 25 u, melted the middle of the stack at 5000 K, held it at 3200 K for 4.5 ps, cooled it to 1400 K in 9 ps and then to 100 K, and relaxed it. r²SCAN at 500 eV (PAW, Γ point, dipole correction) then relaxed it for up to 12 steps, towards 0.12 eV/Å. Atoms tagged 0 stayed where the potentials put them, and those tagged 2 moved as one body. The undoped stacks' and crystalline oxides' values were calculated beforehand in the DFT code, with the same PAW files. A threshold shift is the vacuum step of a blank, which is the same stack with a layer of HfO₂, less this stack's.", "check_against_measurements": "This method missed its check: for six elements, differences between mean shifts were 0.32 V off, where 0.25 was allowed and predicting no change gives 0.44. That supports a large change's direction, and not its size. The other quantities are unchecked. Measured with Al alone, in other stacks: +40 mV for each 10¹⁴/cm² (Suarez-Segovia et al., IEEE Electron Device Letters), and +0.12 V for 0.56 nm of its oxide (Zheng et al., IEEE Transactions on Electron Devices, 2022). No measured shift was compared for Ge.", "limits": "There is no silicon channel, gate metal or fixed charge, and the layer was put at the interface by hand. The potentials have no explicit long-range electrostatics. PET-MAD's energies favour large dipoles more than r²SCAN's do, so it probably exaggerates differences between layers. The slab's free faces can set its gap. The melt's height is fixed by an assumed volume for each oxide, which the added thickness mostly repeats.", "note": "This is one small glass. Its step scatters from glass to glass by 0.6 to 1.2 V, depending on the layer, so only the mean of many is a prediction. A state's shares are as the DFT code divides it among the atoms, and another division would give other shares.", "zero_of_the_shifts": "The blank only adds HfO₂ to HfO₂, which should shift nothing, yet its vacuum step lies 0.26 ± 0.05 V from that of the stack with no layer, for an unknown cause. So the zero of these shifts is unsure by about that much, and those from the blank were mostly more negative than the measured ones.", "threshold_shift_of_all_cells_V": {"mean": 0.237, "standard_error": 0.084, "cells": 124, "mean_from_the_stack_with_no_layer": 0.502}, "r2SCAN": {"vacuum_step_hafnia_less_silica_eV": -1.931, "slab_gap_eV": 3.808, "highest_filled_state_shares": {"O": 0.95, "Si": 0.02, "Hf": 0.01, "Al": 0.02, "Ge": 0.0}, "lowest_empty_state_shares": {"O": 0.47, "Si": 0.0, "Hf": 0.34, "Al": 0.0, "Ge": 0.18}, "threshold_shift_V": 0.313, "largest_force_left_eV_per_angstrom": 0.034, "dopants": {"Al": {"effective_coordination_number": 3.87, "oxygen_bond_angstrom": 1.769, "share_of_its_oxygens_on_Si": 0.53, "share_of_its_oxygens_on_Hf": 0.2}, "Ge": {"effective_coordination_number": 4.36, "oxygen_bond_angstrom": 1.787, "share_of_its_oxygens_on_Si": 0.12, "share_of_its_oxygens_on_Hf": 0.56}}, "Si_O_Si_bridges": 42, "oxygens_on_one_Si": 12, "O_O_bonds": 0}, "structure_from_the_learned_potentials": {"cell_angstrom": [10.5, 10.5, 29.0], "elements": "O O O O O O Si Si O Si Si O Si Si O O O Si O O O O O Si O Si O O O O O O Si O O Si Si Si O Si O O O O Si O O O Si O O Si Si Si O Si O O O Si O Si O O O Si O O O Si O O O Hf O Hf O O Hf O O O O O Hf Hf O O O O O O Hf O Hf O O O O Hf O O O O O O Hf Hf Hf Hf O O Hf O O O Hf Hf O O O Hf O O O Hf Hf Hf O Hf O O O Hf Hf O O Hf O O O O O Hf Al Ge O O O Al O Ge Al O O O O O O Al O O Ge O Ge O", "tags": "0100101101011100000011111000011001011101100101010000111000100011111111112112211222121222121121121111222111121211222221222121222221211211121121111111111111111111111111", "positions_angstrom": [[6.141, 8.973, 7.419], [1.833, 4.831, 13.6], [9.391, 1.949, 9.178], [10.166, 5.298, 6.372], [0.851, 7.694, 9.924], [6.963, 2.756, 8.531], [8.347, 3.2, 9.295], [9.853, 10.3, 12.601], [1.742, 6.793, 5.6], [4.364, 8.687, 10.552], [8.683, 5.002, 6.979], [9.088, 0.399, 11.29], [8.924, 3.639, 12.251], [2.337, 1.811, 16.8], [5.403, 3.307, 6.573], [3.148, 7.397, 7.777], [1.824, 9.548, 8.102], [3.17, 6.574, 6.373], [3.683, 3.306, 8.551], [4.172, 9.455, 9.168], [6.96, 7.243, 12.846], [5.356, 6.418, 15.171], [8.932, 7.394, 11.083], [3.714, 3.345, 10.235], [5.054, 7.267, 10.275], [0.199, 6.823, 6.123], [8.494, 9.266, 6.695], [4.538, 7.1, 5.644], [6.724, 8.22, 5.123], [2.368, 2.548, 13.081], [0.544, 0.706, 13.251], [7.877, 6.436, 6.757], [0.592, 8.653, 8.689], [2.297, 3.831, 10.885], [10.077, 9.801, 9.172], [9.051, 0.424, 9.664], [0.005, 7.657, 11.282], [4.644, 0.835, 12.037], [7.638, 0.006, 8.933], [7.849, 6.413, 11.817], [1.507, 9.806, 18.337], [3.407, 5.007, 6.624], [8.854, 4.558, 8.552], [0.671, 6.429, 12.055], [5.357, 8.448, 6.062], [0.037, 3.518, 12.064], [4.016, 9.436, 6.404], [3.228, 0.205, 13.033], [8.147, 7.855, 5.913], [7.968, 3.675, 6.293], [6.979, 1.038, 6.586], [7.304, 10.127, 7.406], [1.997, 1.153, 13.721], [5.523, 5.741, 10.023], [4.12, 1.873, 10.89], [4.506, 4.257, 7.54], [0.11, 7.644, 7.525], [5.345, 5.358, 8.453], [5.719, 1.335, 13.047], [3.329, 9.028, 7.852], [9.567, 7.525, 5.145], [6.842, 2.643, 6.921], [8.133, 3.359, 10.86], [8.796, 9.917, 13.721], [3.06, 8.389, 11.422], [8.258, 10.096, 15.265], [4.725, 4.52, 10.744], [2.116, 1.169, 15.336], [7.021, 5.772, 10.573], [1.587, 3.771, 12.349], [10.448, 6.822, 14.823], [0.217, 9.005, 12.141], [10.32, 3.605, 23.875], [3.585, 9.305, 18.094], [10.237, 7.829, 19.961], [10.318, 10.296, 22.349], [5.069, 9.178, 22.062], [6.865, 5.349, 20.164], [5.053, 6.725, 19.695], [5.068, 6.456, 21.863], [5.069, 3.926, 22.053], [6.816, 3.606, 23.872], [3.083, 2.447, 19.919], [8.568, 9.181, 22.057], [4.935, 1.117, 19.765], [6.818, 5.044, 22.343], [10.321, 6.412, 23.815], [10.316, 1.162, 23.826], [5.434, 2.865, 19.001], [1.568, 9.176, 22.058], [6.803, 0.576, 20.359], [3.389, 5.329, 20.255], [1.568, 7.704, 23.446], [3.328, 10.382, 20.197], [3.603, 3.965, 18.786], [8.569, 3.931, 22.06], [7.201, 8.86, 15.478], [0.45, 7.204, 17.691], [6.521, 3.921, 16.56], [9.433, 6.335, 16.423], [5.076, 1.205, 21.865], [8.568, 6.458, 21.86], [3.315, 8.852, 23.877], [8.338, 7.722, 17.876], [3.167, 7.685, 19.348], [2.767, 6.005, 15.887], [6.871, 4.131, 18.412], [1.568, 2.457, 23.451], [8.569, 6.685, 19.759], [5.068, 7.705, 23.449], [10.307, 5.23, 20.133], [9.536, 9.799, 16.289], [10.321, 5.042, 22.343], [3.319, 6.409, 23.818], [1.573, 6.453, 21.86], [10.317, 8.853, 23.874], [3.318, 10.29, 22.348], [10.119, 9.11, 18.099], [6.818, 6.412, 23.818], [6.819, 8.854, 23.875], [8.57, 1.21, 21.866], [1.557, 1.034, 19.624], [1.57, 3.924, 22.056], [5.387, 7.891, 18.0], [3.32, 3.603, 23.874], [3.319, 5.042, 22.344], [8.568, 7.708, 23.445], [5.07, 2.458, 23.448], [3.321, 1.161, 23.818], [8.662, 1.146, 19.802], [1.564, 1.204, 21.868], [6.882, 7.964, 19.981], [0.049, 4.564, 16.512], [6.819, 10.296, 22.35], [10.242, 3.798, 18.577], [10.289, 10.441, 20.102], [5.066, 5.298, 18.301], [8.569, 2.458, 23.452], [8.248, 10.082, 18.541], [10.48, 2.425, 19.992], [6.823, 1.163, 23.826], [2.914, 3.364, 16.73], [6.168, 3.761, 13.976], [1.387, 6.655, 19.591], [3.39, 8.878, 13.022], [1.17, 6.444, 13.699], [3.359, 0.955, 17.721], [5.495, 10.225, 18.38], [4.726, 8.437, 14.069], [1.802, 4.796, 16.538], [7.486, 1.015, 15.319], [6.843, 8.914, 18.396], [6.952, 2.122, 14.024], [8.484, 2.564, 13.322], [3.348, 8.654, 16.315], [5.095, 9.862, 11.476], [7.813, 6.0, 15.332], [8.606, 5.2, 12.59], [8.682, 5.244, 18.191], [6.397, 7.78, 14.378], [1.723, 4.892, 18.381], [8.384, 2.736, 18.588], [3.73, 7.317, 15.279], [2.426, 7.683, 13.949], [6.427, 4.933, 15.168], [1.002, 2.042, 17.752]]}, "structure_after_r2SCAN": {"cell_angstrom": [10.5, 10.5, 29.0], "elements": "O O O O O O Si Si O Si Si O Si Si O O O Si O O O O O Si O Si O O O O O O Si O O Si Si Si O Si O O O O Si O O O Si O O Si Si Si O Si O O O Si O Si O O O Si O O O Si O O O Hf O Hf O O Hf O O O O O Hf Hf O O O O O O Hf O Hf O O O O Hf O O O O O O Hf Hf Hf Hf O O Hf O O O Hf Hf O O O Hf O O O Hf Hf Hf O Hf O O O Hf Hf O O Hf O O O O O Hf Al Ge O O O Al O Ge Al O O O O O O Al O O Ge O Ge O", "tags": "0100101101011100000011111000011001011101100101010000111000100011111111112112211222121222121121121111222111121211222221222121222221211211121121111111111111111111111111", "positions_angstrom": [[6.141, 8.973, 7.419], [1.791, 4.831, 13.565], [9.391, 1.949, 9.178], [10.166, 5.298, 6.372], [0.789, 7.682, 9.932], [6.963, 2.756, 8.531], [8.346, 3.199, 9.293], [9.795, 10.277, 12.606], [1.742, 6.793, 5.6], [4.314, 8.677, 10.559], [8.683, 5.002, 6.979], [9.058, 0.39, 11.29], [8.868, 3.64, 12.262], [2.128, 1.78, 16.845], [5.403, 3.307, 6.573], [3.148, 7.397, 7.777], [1.824, 9.548, 8.102], [3.17, 6.574, 6.373], [3.683, 3.306, 8.551], [4.172, 9.455, 9.168], [6.828, 7.195, 12.855], [5.158, 6.367, 15.155], [8.843, 7.419, 11.125], [3.684, 3.328, 10.232], [4.987, 7.246, 10.298], [0.199, 6.823, 6.123], [8.494, 9.266, 6.695], [4.538, 7.1, 5.644], [6.724, 8.22, 5.123], [2.297, 2.531, 13.091], [0.472, 0.691, 13.263], [7.877, 6.436, 6.757], [0.592, 8.653, 8.689], [2.26, 3.803, 10.879], [10.077, 9.801, 9.172], [9.048, 0.423, 9.661], [-0.074, 7.651, 11.281], [4.572, 0.812, 12.054], [7.638, 0.006, 8.933], [7.77, 6.407, 11.835], [1.258, 9.749, 18.395], [3.407, 5.007, 6.624], [8.854, 4.558, 8.552], [0.556, 6.411, 12.064], [5.357, 8.448, 6.062], [-0.018, 3.51, 12.073], [4.016, 9.436, 6.404], [3.148, 0.189, 13.052], [8.147, 7.855, 5.913], [7.968, 3.675, 6.293], [6.979, 1.038, 6.586], [7.304, 10.127, 7.406], [1.919, 1.142, 13.734], [5.481, 5.732, 10.027], [4.069, 1.855, 10.902], [4.506, 4.257, 7.54], [0.11, 7.644, 7.525], [5.345, 5.358, 8.453], [5.646, 1.3, 13.068], [3.329, 9.028, 7.852], [9.567, 7.525, 5.145], [6.842, 2.643, 6.921], [8.108, 3.354, 10.856], [8.74, 9.886, 13.73], [2.989, 8.392, 11.408], [8.136, 10.046, 15.254], [4.695, 4.5, 10.744], [1.988, 1.174, 15.356], [6.979, 5.764, 10.574], [1.538, 3.755, 12.337], [10.315, 6.715, 14.865], [0.168, 8.988, 12.152], [10.041, 3.563, 23.932], [3.326, 9.247, 18.13], [9.966, 7.774, 20.029], [10.039, 10.254, 22.406], [4.79, 9.135, 22.119], [6.604, 5.298, 20.216], [4.777, 6.679, 19.752], [4.789, 6.413, 21.92], [4.79, 3.884, 22.11], [6.538, 3.564, 23.929], [2.817, 2.388, 19.978], [8.289, 9.139, 22.113], [4.668, 1.065, 19.813], [6.539, 5.002, 22.4], [10.042, 6.37, 23.871], [10.037, 1.12, 23.883], [5.168, 2.814, 19.05], [1.289, 9.134, 22.114], [6.533, 0.524, 20.416], [3.116, 5.284, 20.322], [1.289, 7.661, 23.503], [3.061, 10.334, 20.253], [3.342, 3.914, 18.863], [8.29, 3.889, 22.117], [7.073, 8.816, 15.426], [0.185, 7.159, 17.76], [6.236, 3.914, 16.606], [9.226, 6.292, 16.446], [4.797, 1.163, 21.922], [8.29, 6.416, 21.917], [3.036, 8.81, 23.934], [8.074, 7.682, 17.939], [2.898, 7.634, 19.398], [2.558, 5.972, 15.923], [6.597, 4.09, 18.457], [1.29, 2.415, 23.508], [8.307, 6.628, 19.807], [4.789, 7.663, 23.506], [10.025, 5.172, 20.182], [9.357, 9.719, 16.335], [10.042, 5.0, 22.4], [3.04, 6.367, 23.875], [1.294, 6.411, 21.917], [10.038, 8.811, 23.93], [3.039, 10.248, 22.405], [9.868, 9.072, 18.17], [6.539, 6.37, 23.874], [6.54, 8.812, 23.932], [8.291, 1.168, 21.922], [1.296, 0.987, 19.668], [1.291, 3.882, 22.113], [5.128, 7.83, 18.063], [3.041, 3.561, 23.93], [3.04, 5.0, 22.4], [8.289, 7.666, 23.502], [4.791, 2.416, 23.504], [3.042, 1.119, 23.875], [8.385, 1.1, 19.854], [1.286, 1.161, 21.925], [6.619, 7.922, 20.056], [-0.168, 4.524, 16.57], [6.54, 10.254, 22.407], [9.968, 3.748, 18.607], [10.02, 10.394, 20.156], [4.792, 5.252, 18.373], [8.29, 2.416, 23.509], [7.987, 10.044, 18.584], [10.221, 2.369, 20.01], [6.544, 1.121, 23.882], [2.685, 3.343, 16.817], [6.05, 3.706, 13.996], [1.119, 6.605, 19.655], [3.26, 8.847, 13.026], [1.034, 6.396, 13.712], [3.121, 0.9, 17.777], [5.239, 10.162, 18.441], [4.567, 8.418, 14.108], [1.582, 4.789, 16.618], [7.405, 0.985, 15.317], [6.587, 8.861, 18.473], [6.879, 2.098, 14.026], [8.408, 2.576, 13.339], [3.135, 8.597, 16.349], [5.029, 9.841, 11.501], [7.613, 5.948, 15.362], [8.536, 5.197, 12.607], [8.422, 5.2, 18.21], [6.225, 7.736, 14.368], [1.469, 4.867, 18.449], [8.104, 2.703, 18.671], [3.541, 7.276, 15.295], [2.273, 7.656, 13.953], [6.226, 4.89, 15.186], [0.773, 1.985, 17.774]]}, "run_times": ["melt and quench of 2 cells with the learned potential PET-MAD, 64 runs (166 atoms): 2,075 to 5,449 s each on 4 vCPUs (AMD EPYC, Intel Xeon).", "r²SCAN relaxation, 128 runs (166 atoms): 101 to 726 s each on 16 vCPUs (AMD EPYC, Intel Xeon).", "HSE06 single point, 4 runs (166 atoms): 355 to 490 s each on 16 vCPUs (AMD EPYC)."]}